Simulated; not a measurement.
{"series": "V adatoms on faces of Pt", "what_changes": "the face", "about": "These values are gathered from the members' own records, and the series may have further members that aren't given here. A pair of members is compared in the methods that have both. The methods disagree on it if two put it in opposite orders, each by more than any stated margin, and it's otherwise too close to tell if one is within that margin. Signs are counted likewise. A percentage is null where the mean size is within the margin. Agreement between methods doesn't show that they're right.", "quantities": [{"quantity": "barrier for hopping, in the easiest direction, in eV", "methods_and_checks": ["Plane-wave PAW in the DFT code. Sites and paths were searched on a learned potential that was corrected to each member's first method, and were converged in every semilocal one, while any hybrid's values are single points. A barrier for hopping is the highest saddle on the lowest route that was found from the adatom's lowest site to a copy of it, less that site's energy. On flat faces, mostly of metals, r²SCAN+rVV10's barriers have a median error of 26% against 87 measurements, which misses our mark of 20%."], "members": [{"member": "Pt(100)", "note": "Its own record lists a doubt, and the adatom is only metastable on the surface.", "PBEsol": 1.526, "RPBE": 1.409}, {"member": "Pt(111)", "note": "Its own record lists a doubt.", "r²SCAN+rVV10": 0.212, "PBEsol": 0.401, "RPBE": 0.377}]}, {"quantity": "barrier for exchange with a surface atom, in eV", "methods_and_checks": ["Plane-wave PAW in the DFT code. Sites and paths were searched on a learned potential that was corrected to each member's first method, and were converged in every semilocal one, while any hybrid's values are single points. In an exchange the adatom takes a surface atom's place, and that atom becomes the adatom. On flat faces, mostly of metals, r²SCAN+rVV10's barriers have a median error of 26% against 87 measurements, which misses our mark of 20%."], "members": [{"member": "Pt(100)", "note": "Its own record lists a doubt, and the adatom is only metastable on the surface.", "r²SCAN+rVV10": 0.359, "PBEsol": 0.293, "RPBE": 0.143}, {"member": "Pt(111)", "note": "Its own record lists a doubt.", "RPBE": 0.972}]}, {"quantity": "adsorption energy, in eV", "methods_and_checks": ["Plane-wave PAW in the DFT code. Sites and paths were searched on a learned potential that was corrected to each member's first method, and were converged in every semilocal one, while any hybrid's values are single points. An adsorption energy is from the clean slab and the free atom, and is negative where the atom binds. Against 26 measured adsorption energies of metal atoms, nearly all on metals, r²SCAN+rVV10's median error is 26% (0.53 eV; always guessing the measured median gives 15%), and it binds too strongly in 21. That misses our mark of 10%."], "members": [{"member": "Pt(100)", "note": "Its own record lists a doubt, and the adatom is only metastable on the surface.", "r²SCAN+rVV10": -6.363, "PBEsol": -7.04, "RPBE": -5.921}, {"member": "Pt(111)", "note": "Its own record lists a doubt.", "r²SCAN+rVV10": -5.102, "PBEsol": -5.937, "RPBE": -4.967}], "agreement": {"margin": 0.02, "all methods": {"on_each_member's_sign": {"agree": 2, "disagree": 0}, "on_each_pair's_order": {"agree": 1, "disagree": 0}}, "PBEsol against r²SCAN+rVV10": {"on_each_member's_sign": {"agree": 2, "disagree": 0}, "on_each_pair's_order": {"agree": 1, "disagree": 0}, "mean_difference": -0.756, "mean_absolute_difference_as_percent_of_the_mean_size": 13.2, "mean_absolute_difference_in_changes_between_members_as_percent_of_their_mean_size": 12.5}, "RPBE against r²SCAN+rVV10": {"on_each_member's_sign": {"agree": 2, "disagree": 0}, "on_each_pair's_order": {"agree": 1, "disagree": 0}, "mean_difference": 0.289, "mean_absolute_difference_as_percent_of_the_mean_size": 5.0, "mean_absolute_difference_in_changes_between_members_as_percent_of_their_mean_size": 24.3}}}]}